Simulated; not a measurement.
{"formula": "SrAl2GeO6", "space_group": "C2/c", "property": "Seebeck coefficient against doping and temperature", "of": {"carriers": "holes"}, "method": {"name": "Boltzmann equation at a constant relaxation time, on HSE06's bands with spin–orbit coupling, as our own script fitted them to its levels and r²SCAN's", "program": "The DFT code and BoltzTraP2 26.3.1", "known_error": "In our only tests with gaps over 1 eV in r²SCAN, on three oxides and TiCoSb, whose gaps reach 2.2 eV, it fell short of all 14 measured coefficients, typically by a third."}, "notes": ["BoltzTraP2 interpolated the bands from 156 k-points that symmetry leaves distinct, and misses further points near the edges by about 2 meV.", "Each mass is that of one parabolic band with as many holes and the same conductivity or Seebeck coefficient.", "The values without an axis are for grains of all orientations side by side. In so low a symmetry the axes are the conductivity's principal ones, which are found anew at each doping and temperature.", "While one sign of carrier conducts, the coefficient depends on how the relaxation time changes with energy, and not on its length. The second set of values has scattering in proportion to the density of states, which in doped crystals missed measurements by more, nearly always falling short, and sometimes had the wrong sign.", "Doping only moves the Fermi level in the static crystal's bands, which is crude at 10²¹ per cm³. Phonon drag and polarons are left out, and whether the crystal can be so doped or so heated isn't calculated.", "The remaining notes are on the crystal's structure and ground state.", "The gap in r²SCAN is typically 20 to 30% too narrow, by our tests."], "caution": "Some of these results are doubtful; see the notes after them.", "values": {"net_doping_per_cm3": [1e+18, 1e+19, 1e+20, 1e+21], "seebeck_coefficient_microvolt_per_K": {"300 K": [589, 392, 202, 67], "600 K": [691, 493, 299, 130], "900 K": [755, 557, 360, 177]}, "seebeck_coefficient_with_scattering_by_density_of_states_microvolt_per_K": {"300 K": [531, 334, 148, -5], "600 K": [621, 422, 227, 51], "900 K": [681, 482, 286, 99]}, "seebeck_coefficient_by_axis_microvolt_per_K": {"best conducting": {"300 K": [589, 391, 202, 69], "600 K": [691, 494, 299, 137], "900 K": [759, 561, 365, 184]}, "second": {"300 K": [591, 394, 205, 70], "600 K": [694, 496, 301, 130], "900 K": [753, 555, 358, 172]}, "third": {"300 K": [586, 388, 199, 57], "600 K": [688, 490, 294, 117], "900 K": [752, 554, 357, 170]}}, "conductivity_over_relaxation_time_1e18_per_ohm_m_s": {"300 K": [0.012, 0.12, 1.2, 8.2], "600 K": [0.0087, 0.086, 0.84, 6.3], "900 K": [0.006, 0.06, 0.58, 4.8]}, "conductivity_over_relaxation_time_by_axis_1e18_per_ohm_m_s": {"best conducting": {"300 K": [0.015, 0.15, 1.4, 9.9], "600 K": [0.01, 0.1, 1.0, 7.7], "900 K": [0.0072, 0.072, 0.71, 6.0]}, "second": {"300 K": [0.014, 0.14, 1.3, 9.6], "600 K": [0.01, 0.099, 0.96, 7.3], "900 K": [0.0069, 0.068, 0.67, 5.6]}, "third": {"300 K": [0.0083, 0.083, 0.79, 5.0], "600 K": [0.0056, 0.056, 0.54, 3.8], "900 K": [0.0038, 0.038, 0.37, 2.9]}}, "fermi_level_below_the_valence_band_top_eV": {"300 K": [-0.11, -0.05, 0.01, 0.13], "600 K": [-0.3, -0.18, -0.05, 0.1], "900 K": [-0.51, -0.33, -0.15, 0.05]}, "conductivity_mass_in_electron_masses": {"300 K": [2.3, 2.3, 2.4, 3.4], "600 K": [3.2, 3.3, 3.4, 4.5], "900 K": [4.7, 4.7, 4.8, 5.8]}, "seebeck_mass_in_electron_masses": {"300 K": [2.1, 2.1, 2.1, 2.3], "600 K": [2.3, 2.3, 2.3, 2.5], "900 K": [2.5, 2.5, 2.5, 2.6]}, "highest_power_factor_over_relaxation_time_1e10_W_per_m_K2_s": {"300 K": 5.3, "600 K": 11, "900 K": 15}, "doping_at_that_power_factor_per_cm3": {"300 K": 2e+20, "600 K": 6e+20, "900 K": 1e+21}, "seebeck_coefficient_at_that_power_factor_microvolt_per_K": {"300 K": 149, "600 K": 164, "900 K": 177}, "gap_of_these_bands_eV": 5.61}, "structure": {"cell": {"a": 9.625, "b": 10.931, "c": 5.618, "beta": 110.07}, "sites": [["Sr", "4e", 0, 0.1542, 0.25], ["Al", "8f", 0.2362, 0.08, 0.8419], ["Ge", "4e", 0, 0.6947, 0.25], ["O", "8f", 0.0779, 0.3739, 0.0439], ["O", "8f", 0.1354, 0.2117, 0.698], ["O", "8f", 0.179, 0.0229, 0.0849]], "relaxed_in": "r²SCAN", "starting_structure": "a calculated one from the Alexandria database"}, "ground_state": {"method": "r²SCAN", "program": "dft", "energy_above_hull_meV_per_atom": 60, "magnetic_order": "none"}, "notes_on_the_results": {"notes": ["The bands are r²SCAN's, corrected by a fit to HSE06's own levels at 36 k-points. Near the edges the fit misses a point that is left out of it by about 4 meV, on average.", "The bands have a gap of 5.61 eV, against a gap of 4.49 eV in r²SCAN with spin–orbit coupling.", "Within 0.3 eV of their top, the valence bands have maxima at the zone-boundary point k = (0, 1, 0) (one valley). Here k is in the reciprocal axes of the conventional cell. Valleys with a barrier of under 15 meV between them count as one.", "The highest power factor is sought among the dopings of 10¹⁷ to 10²¹ per cm³ that give the coefficient the carriers' own sign, and leave the Fermi level within 0.5 eV of the gap. At 900 K it is still rising at one of those limits."]}, "run_times": {"this_property": ["r²SCAN+SOC single point with band energies, 4 runs (20 atoms, 36 k-points): from 22 s (bands at 6 k-points) to 82 s (bands at 108 k-points) on 16 vCPUs (Intel Xeon), summing to 3.6 min.", "Gaussian-process model of a hybrid's correction to the bands, 3 runs: 1 to 3 s each on 4 vCPUs (AMD EPYC), summing to 5 s.", "HSE06+SOC single point with band energies, 2 runs (20 atoms, 12 k-points, light settings): 59 s (bands at 12 k-points) and 2.6 min (bands at 18 k-points) on 16 vCPUs.", "BoltzTraP2, band interpolation and Boltzmann transport (20 atoms, 14 bands, 156 irreducible k-points): 9 s on 4 vCPUs (AMD EPYC).", "BoltzTraP2, band interpolation and search for valleys (20 atoms, 14 bands, 156 irreducible k-points): 4 s on 4 vCPUs (AMD EPYC).", "Together these used 1.9 vCPU-hours."]}}